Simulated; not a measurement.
{"formula": "CoAsS", "space_group": "Pmn2_1", "property": "point defect", "of": {"defect": "F on S's site"}, "method": {"name": "HSE06 supercell at one k-point, with the atoms held where r²SCAN left them after a search in PBEsol, and corrected for its size", "program": "VASP 6.6.1, with our DFT code for the band gap and the permittivities, our DFT code for the step to the valence-band top, and pydefect 0.10.1 for the correction", "known_error": "Twenty donors' levels were 0.13 eV from measured ones on average, but the eight deeper than 0.1 eV were 0.3 off and the worst 1.2; those tests had no host whose gap r²SCAN closes. Any check of this hybrid's levels against measurement, here or in the notes, used r²SCAN's step from the supercell's highest filled level to the valence-band top. None was repeated with the hybrid's own step, which is used here. That step is calculated in our DFT code, and is taken to be the same in VASP."}, "notes": ["Only the nearest neighbours are listed, so longer bonds may be left out."], "caution": "Some of these results are doubtful; see the notes after them.", "values": {"host_band_gap_eV": 0.82, "stable_charges": [1, 0], "further_charges_may_be_stable": true, "transition_levels": [{"charges": "+1/0", "above_valence_band_eV": 0.04, "below_conduction_band_eV": 0.78}]}, "structure": {"cell": {"a": 3.467, "b": 4.585, "c": 5.546}, "sites": [["Co", "2a", 0, 0.2388, 0], ["As", "2a", 0, 0.4585, 0.3758], ["S", "2a", 0, 0.0512, 0.6258]], "relaxed_in": "r²SCAN", "starting_structure": "a measured one from the Crystallography Open Database"}, "ground_state": {"method": "r²SCAN", "program": "our DFT code", "energy_above_hull_meV_per_atom": 0, "magnetic_order": "none"}, "notes_on_the_results": {"notes": ["Charges from +1 to −1 were calculated, in a supercell of 60 atoms whose images lie 10.0 Å apart. There, at one mean-value k-point, away from Γ, VASP relaxed ten defect structures with PBEsol, and then, with r²SCAN, the best at each charge that the defect held. A relaxation stops, often at its first step in the second functional, once it is predicted to gain under 4 meV more in the first or 8 meV in the second, and that gain is counted. One that runs out of steps may have up to 50 meV left. The size correction (after Kumagai and Oba) uses a static permittivity of 20 to 23 by axis. That permittivity may not be converged.", "VASP then ran HSE06 on two of the defect's structures and on the perfect cell, with the atoms held. Those are the states that were stable in r²SCAN or might become so, and the hybrid hasn't tested any other charge. The valence-band top is the perfect cell's highest level, moved by HSE06's own step from its k-point to the true top, and the gap of 0.8 eV is HSE06's by our DFT code. The step from the perfect cell's highest filled level to the valence-band top is 0.73 eV, by two HSE06 runs in our DFT code on r²SCAN's structures: the perfect supercell at its one k-point, and the crystal's own cell on a k-mesh. Having only one k-point shifts that level, usually downwards through the exact exchange, and counting the step from it cancels that error.", "As the Fermi level rises through the gap, the defect's charge goes from +1 to 0. (+1/0) lies 0.04 eV above the valence-band top and 0.78 eV below the conduction-band bottom. No negative state was found to be stable in the gap.", "Counting from the valence-band top, the study from r²SCAN's energies, in the same gap, has (+1/0) shallow, about 0.023 eV from the conduction-band bottom by a hydrogen-like model.", "At a charge of +1, it has 3 Co at 2.14 to 2.52 Å and 1 As at 2.32 Å, where S had 3 Co at 2.25 to 2.29 Å and 1 As at 2.33 Å. At a charge of 0, with one unpaired electron and 51% of the atoms' spin on two Co, it has 3 Co at 2.16 to 2.60 Å and 1 As at 2.19 Å, where S had 3 Co at 2.25 to 2.29 Å and 1 As at 2.33 Å, and lies 0.3 Å off the site.", "At a charge of −1 the extra electrons spread widely from each of the search's usual starting structures that settled in PBEsol, whose conduction band lies too low. So four distorted starting structures were relaxed again at a k-point where that band lies 0.15 eV higher. None gave a settled structure with those electrons localised in the gap. A DX centre isn't ruled out.", "The level (+1/0) lies so near the valence-band top that the charge +1 may not be stable. HSE06 may make the gap of a non-magnetic compound of Co far too wide, as it does pyrite's by over 1 eV, so levels may lie nearer one edge or both than is given.", "The remaining notes are on the crystal's structure and ground state.", "The crystal's relaxation began in space group P2_1 with 6 atoms in the primitive cell, and ended within 0.03 Å of the higher symmetry of space group Pmn2_1.", "In r²SCAN, a gap as narrow as this crystal's is often half the real one, or less."]}, "run_times": {"this_property": ["Our DFT code, r²SCAN single point (6 atoms, 96 k-points): 7 s on 4 vCPUs (AMD EPYC).", "Our DFT code, HSE06 single point with band energies (6 atoms, 192 k-points, bands at 5 k-points): 79 s on 16 vCPUs (AMD EPYC).", "Our DFT code, HSE06 single point (6 atoms, 192 k-points): 46 s on 16 vCPUs (AMD EPYC).", "Our DFT code, r²SCAN single point with band energies (6 atoms, 250 k-points, bands at 4 k-points): 9 s on 4 vCPUs (AMD EPYC).", "Our DFT code, r²SCAN DFPT Γ-point phonons, permittivity and Born charges with their ground state (6 atoms, 240 k-points, further k-points of its own for the field's response): 31 s on 16 vCPUs (AMD EPYC).", "pydefect, finite-size charge corrections, 10 runs: 2 to 3 s each on 4 vCPUs (AMD EPYC), summing to 21 s.", "Our DFT code, HSE06 single point of the perfect supercell for the step to the valence-band top (60 atoms, 1 k-point): 37 s on 16 vCPUs (Intel Xeon).", "Our DFT code, HSE06 single point with band edges for the step to the valence-band top (6 atoms, 210 k-points): 7 s on 16 vCPUs (Intel Xeon).", "Its runs, timed or not, include those on the perfect crystal, and the semilocal search for the defect's structures."]}}